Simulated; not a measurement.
{"formula": "Li2NpN2", "space_group": "P-3m1", "property": "magnetic ordering temperature, exchange couplings and magnons", "method": {"name": "r²SCAN fit to collinear orders' energies, with a classical Monte Carlo", "program": "The DFT code and UppASD 6.0.2", "known_error": "Our tests had too few crystals with such spins to give its error."}, "notes": ["These values belong to the calculated collinear order, which may well not be the real one, and another order would have others.", "The couplings are from the energies of collinear orders, with the relaxed crystal held. 16 runs were made, in cells of up to 20 atoms. The k-meshes have 80 to 225 points.", "The Curie–Weiss temperature is much rougher than an ordering temperature, and can have the wrong sign where couplings compete.", "With the same couplings, quantum spins S would have mean-field and Curie–Weiss temperatures (S + 1)/S times as large as these classical ones.", "The remaining notes are on the crystal's structure and ground state.", "A partly filled 5f shell has several states in r²SCAN, and a calculation can end in one that is up to 0.1 eV per atom above the lowest, with another gap and another ranking of the magnetic orders.", "The ground state's moments on neptunium are the spins alone, without the orbital moments that spin–orbit coupling brings. The real moments on neptunium, and their order, may be quite different, or they may vanish.", "r²SCAN puts the filled 5f levels of neptunium too high and the empty ones too low, so the real gap may be much wider than r²SCAN's.", "With spin–orbit coupling a gap in r²SCAN is usually too narrow, so it needn't be nearer the real one than the gap without.", "r²SCAN can choose the wrong magnetic order, or give one to a crystal that really has none."], "caution": "Some of these results are doubtful; see the notes after them.", "structure": {"cell": {"a": 3.5, "c": 5.503}, "sites": [["Li", "2d", "1/3", "2/3", 0.3944], ["Np", "1a", 0, 0, 0], ["N", "2d", "1/3", "2/3", 0.772]], "relaxed_in": "r²SCAN", "starting_structure": "a calculated one, made by putting other elements into a structure from the Materials Project or the Crystallography Open Database and relaxing it with the learned potential PET-OMat"}, "values": {"neel_temperature_K": null}, "ground_state": {"method": "r²SCAN", "program": "dft", "energy_above_hull_meV_per_atom": 0, "magnetic_order": "antiferromagnetic", "kind_of_order_is_decided_in_this_method": false}, "notes_on_the_results": {"notes": ["The fit is too poor for any of the figures below to be given as a value. Such a misfit comes from couplings of more than two spins, from orbitals that are filled differently in different orders, or from longer couplings than could be fitted.", "They are fitted to E = −Σ J e·e over pairs of unit vectors, so a positive J favours parallel spins. There are 5 couplings, out to 7.0 Å, which take in those of longer bonds. Of the couplings, 4 are too small to tell from none, and taken as none. The fit misses the energies by 12 meV per spin, where those energies span 140 meV per spin. The spins are Np 3.0 μB, by the orders' net moments. Spin–orbit coupling is left out, and the functional describes the f moments of Np badly, so what follows may be far from the truth.", "The chief couplings in meV, each with the first atom's number of such neighbours: Np–Np +24.4 (6 at 3.50 Å).", "All of one atom's couplings add up to: Np +147 meV.", "In the model this order is stable against every small turn, so no spiral, canting or other order lies lower.", "In a classical Monte Carlo (UppASD) it orders at 281 K, against 567 K in mean field. In one direction its order has next to no stiffness, since its layers or chains are hardly coupled or since couplings cancel, and a lone layer or chain of such spins never quite orders. So the Monte Carlo's figure is only an estimate: the temperature at which the order spreads across the finite sample that was simulated, or across one of its layers. Whether and where the real crystal orders would depend on its anisotropy and on quantum fluctuations, which are left out. The Curie–Weiss temperature is +567 K for these classical spins.", "Magnons, by UppASD's linear spin-wave theory without anisotropy: their band is 147 meV wide, and a softer mode lies below the long waves, so no speed is given for them.", "The remaining notes are on the crystal's structure and ground state.", "The magnetic order is undecided, since the lowest states are too close to rank with confidence.", "The gap depends on the order: in r²SCAN and on the same k-points, another state, with a net moment of 3.0 μB per formula unit, has a gap that is 0.25 eV narrower."]}, "run_times": {"this_property": ["r²SCAN single point, 6 runs (10 atoms, spin-polarised): from 36 s (225 k-points) to 3.0 min (168 k-points) on 4 vCPUs (Intel Xeon), summing to 9.1 min.", "r²SCAN single point, 10 runs (20 atoms, spin-polarised): from 23 s (84 k-points) to 1.7 min (90 k-points) on 16 vCPUs (Intel Xeon), summing to 6.6 min.", "UppASD, classical Heisenberg Monte Carlo temperature scan with the model's ground state and spin waves (2 spins and 6 couplings per cell, supercells of some thousands of spins): 22 s on 16 vCPUs (Intel Xeon).", "Together these used 2.5 vCPU-hours."]}}